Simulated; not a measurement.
{"material": "GaN with Ca on 16.7% of the cation sites and Hf on 16.7% of the cation sites, as a (0001) film at +2% biaxial strain", "series": ["GaN with 8 X on cation sites and 8 Hf on cation sites, in a cell of 48 formula units, as a film at +2% strain: the element X changes", "GaN with 8 Ca on cation sites and 8 X on cation sites, in a cell of 48 formula units, as a film at +2% strain: the element X changes", "GaN with n Ca on cation sites and n Hf on cation sites, in a cell of 48 formula units, as a film at +2% strain: the number n changes", "GaN with 8 Ca on cation sites and 8 Hf on cation sites, in a cell of 48 formula units, as a film: the strain changes"], "method": "Plane-wave PAW DFT in our DFT code, with static nuclei, in a neutral periodic cell of 48 formula units, Ga32Ca8Hf8N48. Structures were searched with the learned potential PET-MAD, which also proposed the steps, and relaxed on r²SCAN+rVV10's forces at the k-point (¼, ¼, ¼). Values in r²SCAN, PBEsol and LDA are each relaxed again in that functional, on its own lattice, and HSE06's are single points on the r²SCAN+rVV10 structures. Energies, gaps and charges are taken on four k-points that include Γ, after a search for lower electronic states, which also tries spin in the main method, and in the others if the gap is narrow. A gap is between the last filled and the first empty level there, a defect's included. The smooth cutoff is centred at 570 eV, or 510 eV in HSE06. The film is a bulk cell with no surfaces, whose plane is held at this strain from the same composition's stress-free wurtzite phase (positive is tensile). Its height is free. The cations are in one fixed quasi-random arrangement. Coordinations are Hoppe's effective ones, with their weighted bond lengths. The layered structure is the wurtzite's own cell, relaxed with each column's mean buckling held at zero, so it needn't be a minimum. Two cells' levels are lined up by the mean electrostatic potential at their N atoms. There is no vibrational, surface or interface energy.", "known_errors": ["The checks against measurements give mean differences, for r²SCAN+rVV10 unless another method is named. Our marks were set beforehand. A value's is in brackets, and changes between compositions or stresses have to be within 50% of their size, with 80% going the right way.", "The lattice constant a, against AlScN and GaScN films: 0.8% off on 13 values (mark 1%); the changes are 31% off; 9 of 9 go the right way. This met our marks.", "The ratio c/a, against AlScN, AlBN, GaScN and ZnMgO films: 0.9% off on 20 values (mark 1.5%); the changes are 33% off; 12 of 12 go the right way. This met our marks.", "The HSE06 gap, against AlScN, AlBN, AlYN and ZnMgO films: 12% off on 13 values (mark 10%); the changes are 39% off; 7 of 8 go the right way. This missed our marks.", "The dopant's share past which rock salt is lower than wurtzite, against where it first appears in films: 33% off on 4 values (mark 25%). This missed our marks. It's 49% against 35 to 40% in AlScN, 37% against 58% in ZnMgO, and 19% against 30% in AlCrN.", "Other dopants weren't checked, nor the effects of vacancies or strain.", "VASP's r²SCAN+rVV10 differs by 1% on 7 energies (of 339 meV per formula unit on average).", "In undoped crystals, on 33 energies (of 350 meV per formula unit on average), the differences from the RPA are 3% for r²SCAN+rVV10, 5% for r²SCAN, 9% for PBEsol, 6% for LDA and 4% for HSE06.", "A doped cell's stress-free phases are searched twice, the second time harder. So a lower form may remain.", "Another quasi-random arrangement of the dopants changed 36 energies between phases by 5% on average, and 27 meV per formula unit at most."], "energy_over_the_wurtzite_phase_meV_per_formula_unit": {"layered hexagonal (held flat)": {"r²SCAN+rVV10": 250.2, "r²SCAN": 257.0, "PBEsol": 231.4, "LDA": 235.7, "HSE06": 265.3, "methods_agree_on_the_sign": "yes"}}, "lowest_of_these": {"r²SCAN+rVV10": "wurtzite", "r²SCAN": "wurtzite", "PBEsol": "wurtzite", "LDA": "wurtzite", "HSE06": "wurtzite"}, "changes": {"from": "GaN with Ca on 16.7% of the cation sites and Hf on 16.7% of the cation sites, as a (0001) film at 0% biaxial strain", "the layered hexagonal (held flat) phase's energy over the wurtzite phase's, in meV per formula unit": {"r²SCAN+rVV10": -81.6, "r²SCAN": -77.0, "PBEsol": -80.2, "LDA": -84.4, "HSE06": -78.1, "methods_agree_on_the_sign": "yes"}, "the wurtzite phase's gap, in eV": {"r²SCAN+rVV10": -0.09, "r²SCAN": -0.09, "PBEsol": -0.08, "LDA": -0.09, "HSE06": -0.09, "methods_agree_on_the_sign": "yes"}, "the wurtzite phase's last filled and first empty levels, in eV": {"HSE06": [0.0, -0.09]}}, "phases": {"wurtzite": {"search": "PET-MAD relaxed 17 starts, of which 17 kept this phase, and r²SCAN+rVV10 refined 1.", "r²SCAN+rVV10": {"a_A": 3.415, "c_A": 5.177, "c_over_a": 1.516, "mean_u": 0.3948, "least_and_most_buckling_of_a_column_A": [0.2, 0.69], "volume_per_cation_site_A3": 26.14, "by_element": {"Ga": {"coordination": 3.9, "bond_A": 1.976, "bader_charge_e": 1.62}, "Ca": {"coordination": 4.1, "bond_A": 2.311, "bader_charge_e": 1.46}, "Hf": {"coordination": 4.0, "bond_A": 2.061, "bader_charge_e": 2.32}, "N": {"coordination": 3.6, "bond_A": 2.008, "bader_charge_e": -1.71}}, "mean_stress_in_the_plane_GPa": 4.9}, "r²SCAN": {"a_A": 3.422, "c_A": 5.197}, "PBEsol": {"a_A": 3.416, "c_A": 5.179}, "LDA": {"a_A": 3.384, "c_A": 5.123}, "gap_eV": {"r²SCAN+rVV10": 1.58, "r²SCAN": 1.58, "PBEsol": 1.19, "LDA": 1.35, "HSE06": 2.37}}, "layered hexagonal (held flat)": {"r²SCAN+rVV10": {"a_A": 3.415, "c_A": 4.819, "c_over_a": 1.411, "mean_u": 0.5, "least_and_most_buckling_of_a_column_A": [0.0, 0.0], "volume_per_cation_site_A3": 24.33, "by_element": {"Ga": {"coordination": 3.4, "bond_A": 1.929, "bader_charge_e": 1.65}, "Ca": {"coordination": 4.5, "bond_A": 2.262, "bader_charge_e": 1.42}, "Hf": {"coordination": 4.3, "bond_A": 2.072, "bader_charge_e": 2.35}, "N": {"coordination": 3.3, "bond_A": 1.977, "bader_charge_e": -1.73}}, "mean_stress_in_the_plane_GPa": -8.2}, "r²SCAN": {"a_A": 3.422, "c_A": 4.857}, "PBEsol": {"a_A": 3.416, "c_A": 4.81}, "LDA": {"a_A": 3.384, "c_A": 4.756}, "gap_eV": {"r²SCAN+rVV10": 1.73, "r²SCAN": 1.71, "PBEsol": 1.32, "LDA": 1.4, "HSE06": 2.47}, "last_filled_and_first_empty_levels'_shifts_from_the_wurtzite_phase_eV": {"HSE06": [0.21, 0.31]}}}, "r²SCAN+rVV10_structure_of_the_wurtzite_phase": {"cell_A": [[10.244, 0.0, 0.0], [0.0, 11.829, 0.0], [0.0, 0.0, 10.353]], "fractional_positions": {"Ga": "0.9983 0.0096 0.9992; 0.1688 0.2408 0.0028; 0.0018 0.1571 0.2516; 0.9939 0.0061 0.5046; 0.1547 0.2585 0.5032; 0.9967 0.1725 0.7507; 0.1611 0.4154 0.7476; 0.9836 0.6706 0.2595; 0.1587 0.9294 0.2567; 0.9929 0.4960 0.5134; 0.9916 0.6695 0.7429; 0.1597 0.9182 0.7513; 0.3291 0.1644 0.2634; 0.5081 0.4069 0.2642; 0.5101 0.2480 0.5049; 0.3366 0.4977 0.0159; 0.5053 0.7396 0.9997; 0.5129 0.9231 0.2610; 0.5229 0.7538 0.5050; 0.5062 0.9025 0.7506; 0.8357 0.2449 0.9963; 0.6710 0.1579 0.2586; 0.6746 0.9973 0.5079; 0.8342 0.2439 0.5047; 0.6732 0.1672 0.7453; 0.8313 0.4119 0.7481; 0.6581 0.4934 0.9987; 0.8338 0.9224 0.2595; 0.6787 0.5003 0.5067; 0.8299 0.7559 0.5113; 0.6747 0.6640 0.7508; 0.8425 0.9295 0.7504", "Ca": "0.1631 0.4061 0.2317; 0.3370 0.9955 0.9932; 0.3392 0.9975 0.4869; 0.3278 0.1615 0.7290; 0.5057 0.4197 0.7397; 0.3343 0.6801 0.7564; 0.6659 0.0056 0.9864; 0.8235 0.7621 0.9784", "Hf": "0.9949 0.4982 0.9819; 0.1531 0.7542 0.0111; 0.1528 0.7521 0.4921; 0.5003 0.2563 0.0053; 0.3398 0.6718 0.2372; 0.3272 0.4960 0.4900; 0.8317 0.4090 0.2469; 0.6732 0.6660 0.2471", "N": "0.9958 0.9990 0.1926; 0.1647 0.2187 0.1887; 0.9961 0.1675 0.4411; 0.1486 0.4221 0.4504; 0.0047 0.0109 0.6907; 0.1378 0.2643 0.6888; 0.0022 0.1742 0.9418; 0.1729 0.4153 0.9620; 0.9750 0.5165 0.1800; 0.1517 0.7517 0.2134; 0.9827 0.6584 0.4492; 0.1360 0.9144 0.4396; 0.9951 0.5012 0.7083; 0.1378 0.7593 0.6852; 0.0097 0.6609 0.9316; 0.1436 0.9117 0.9429; 0.3375 0.9960 0.2309; 0.5047 0.2458 0.2087; 0.3293 0.1988 0.4494; 0.5159 0.4177 0.4544; 0.3339 0.9652 0.7098; 0.5229 0.2386 0.6848; 0.3342 0.1861 0.9498; 0.4922 0.4236 0.9653; 0.3585 0.5017 0.2160; 0.5107 0.7576 0.1974; 0.3368 0.6736 0.4428; 0.5326 0.9040 0.4434; 0.3073 0.4971 0.6800; 0.5298 0.7470 0.6846; 0.3268 0.6641 0.9974; 0.5076 0.8829 0.9340; 0.6719 0.0011 0.2094; 0.8366 0.2401 0.1902; 0.6734 0.1641 0.4454; 0.8362 0.4123 0.4452; 0.6731 0.0006 0.6982; 0.8353 0.2511 0.6923; 0.6716 0.1931 0.9331; 0.8220 0.4116 0.9454; 0.6635 0.4911 0.1957; 0.8342 0.7590 0.2076; 0.6770 0.6623 0.4436; 0.8371 0.9176 0.4516; 0.6975 0.5112 0.6878; 0.8338 0.7557 0.7026; 0.6471 0.6451 0.9423; 0.8547 0.9392 0.9297"}}, "run_times": ["one phase's search with PET-MAD, and its r²SCAN+rVV10 relaxations in our DFT code, 2 runs (96 atoms): 206 to 270 s each on 8 vCPUs (AMD EPYC).", "one phase's r²SCAN+rVV10 relaxations in our DFT code as a clamped film, with starts and steps from PET-MAD (96 atoms): 153 s on 8 vCPUs (Intel Xeon).", "one route's r²SCAN+rVV10 relaxations and elastic bands in our DFT code, with starts and steps from PET-MAD (96 atoms): 1,543 s on 8 vCPUs (Intel Xeon Platinum 8124M).", "r²SCAN+rVV10 single points in our DFT code, with a search for lower electronic states and Bader charges (96 atoms): 717 s on 8 vCPUs (AMD EPYC 9755).", "the phases, bands and saddle relaxed again in r²SCAN, in our DFT code, with steps from PET-MAD (96 atoms): 966 s on 8 vCPUs (AMD EPYC 9755).", "r²SCAN single points in our DFT code, with a search for lower electronic states (96 atoms): 373 s on 8 vCPUs (AMD EPYC 9755).", "the phases, bands and saddle relaxed again in PBEsol, in our DFT code, with steps from PET-MAD (96 atoms): 709 s on 8 vCPUs (AMD EPYC 9755).", "PBEsol single points in our DFT code, with a search for lower electronic states (96 atoms): 102 s on 8 vCPUs (AMD EPYC 9755).", "the phases, bands and saddle relaxed again in LDA, in our DFT code, with steps from PET-MAD (96 atoms): 533 s on 8 vCPUs (AMD EPYC 9755).", "LDA single points in our DFT code, with a search for lower electronic states (96 atoms): 118 s on 8 vCPUs (AMD EPYC 9755).", "HSE06 single points in our DFT code, with a search for lower electronic states (96 atoms): 38 s on one H100."]}